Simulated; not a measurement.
{"step": "SiH2Cl* → SiHCl* + H*", "face": "tetragonal MoSi₂(110)", "about": "Part of a network of reactions for the thermal atomic layer deposition of MoSi2 on itself. The slab was cut from the crystal at rev-vdW-DF2's lattice (a = 3.215, c = 7.867 Å), and is 6.8 Å thick, with its lowest 50% of atoms held and Mo and Si outermost. In rev-vdW-DF2 its surface energy is 8% above that of the lowest face that was tried, (112), at chemical potentials midway between those of the film's equilibria with its two neighbouring solids. In rev-vdW-DF2's tests of this slab with Cl, CO and an adatom, a finer k-mesh than the energies' moved an energy of adsorption by up to 0.005 eV (0.2%), a wider cell (where the site was the same) by 0.007 eV (0.3%), and more held layers by 0.04 eV (2.1%), where the percentages are of those energies' mean size. The film is taken to be this form of the crystal, though it may grow in another, or be amorphous.", "method": "Plane-wave PAW DFT in our DFT code. rev-vdW-DF2 made the structures and vibrations, from starts that learned potentials proposed, and r²SCAN+rVV10, optB88-vdW and RPBE are single points on those structures. optB88-vdW is close kin to rev-vdW-DF2, so their agreement shows little, and RPBE has no dispersion, so it binds large fragments too weakly. A star marks what is adsorbed. Each fragment is alone in its cell on a clean face, where a film that grows is crowded and rough. Energies are electronic, with no zero-point energy unless they say so. The slab is Mo28Si56, with its lowest 42 atoms held, in a cell of 1.25 nm² by 22.5 Å, with a dipole correction. Its k-mesh is 2×2 shifted for structures and 3×3 for energies, which are extrapolated from a Gaussian smearing of 0.2 eV. Each energy had a search for lower electronic states. rev-vdW-DF2's also tested for a magnet, and the other methods have spin only where it found one. Wavenumbers are with the slab held still, so by the reduced mass the stretch of a bond to one of its atoms is too low, by up to about half where that atom is much the lighter. Reactants and products are each at their lowest found, and apart, from runs that aren't among those timed here. Atoms count as bonded within 1.22 times the sum of their covalent radii plus 0.1 Å, and hollows of different stacking aren't told apart.", "search": "The learned potential PET-MAD began 18 scans and 40 guesses with the bonds half made, and refined the lowest, which it also tried at 24 other places. Another learned potential climbed from 32 copies of the lowest tops. DFT tried 4 of the lowest paths, and a lower one may exist. Moves between sites and conformers are taken to be faster than the step. One calculator jumped between all these structures, which is the likely cause of any warning on its trajectory's energy.", "known_errors": ["Against 15 barriers of small molecules on Ru, Rh, Ir and NiAl, derived from measurements (three are those of functionals that match molecular beams, one of them RPBE), the mean absolute error was 0.41 eV (46% of the mean size) in rev-vdW-DF2, 0.50 (55%) in r²SCAN+rVV10, 0.35 (39%) in optB88-vdW and 0.16 (18%) in RPBE. On average rev-vdW-DF2 put the 7 from the gas 0.56 eV (77%) too low, the 5 splittings on the surface 0.29 eV (31%) too low and the 3 recombinations 0.28 eV (22%) too high. In rev-vdW-DF2, 29 differences between them of over 0.2 eV (0.87 on average) were 58% off, and 86% had the right sign. So rev-vdW-DF2 missed our pass mark (0.2 eV and 25%, with differences under 50% off and 85% right in sign). RPBE met it. Trends between faces are barely tested. No measured case had a halogen, a precursor or a large ligand, or was on Mo or a silicide.", "A random 162 steps were searched again on PET-MAD alone, about three times as hard and from another seed. In rev-vdW-DF2 its top was over 0.1 eV lower (about 14% of a typical barrier) in 24, and that much higher in 11. Only 10 of the lower ones were converged saddles that lead to the products, and those were at most 0.5 eV lower.", "As a test of the program alone, VASP made r²SCAN+rVV10 single points on the same structures for 1099 steps of smaller fragments without spin. Its barriers differed from our DFT code's by a mean 0.004 eV (0.6% of their mean size), and by at most 0.03."], "outcome": "The top is a saddle that was converged on DFT's forces, with a negative curvature along its mode. DFT relaxations from its two sides gave the structures before and after it. Those could stop at 0.05 eV/Å, so either may be a shelf and no true minimum.", "top_above_the_reactants_eV": {"rev-vdW-DF2": 0.24, "r²SCAN+rVV10": 0.23, "optB88-vdW": 0.27, "RPBE": 0.32, "range": "0.09 eV, 34% of their mean size (0.04 eV without RPBE)"}, "reaction_energy_eV": {"rev-vdW-DF2": -0.11, "r²SCAN+rVV10": -0.18, "optB88-vdW": -0.06, "RPBE": -0.09, "range": "0.12 eV, 109% of their mean size (0.12 eV without RPBE)", "signs": "agree"}, "rates": {"about": "By transition-state theory, at kT/h over the highest in free energy of the top and the two sides, with no tunnelling, diffusion or count of equivalent paths. Where two fragments meet, a constant is per site, and is to be multiplied by both coverages. The adsorbate's atoms vibrate harmonically on a rigid slab, with imaginary modes and those under 50 cm⁻¹ raised to that, which understates the entropy of what is loosely bound.", "°C": [200, 300, 400], "forward": {"rev-vdW-DF2_zero_point_change_to_the_top_eV": -0.07, "rev-vdW-DF2_prefactor_over_the_top_at_300_°C_per_s": "6.4e+12", "log10_rate_constant_per_s": {"rev-vdW-DF2": [10.9, 11.3, 11.5], "r²SCAN+rVV10": [10.9, 11.3, 11.6], "optB88-vdW": [10.6, 11.0, 11.3], "RPBE": [10.1, 10.6, 11.0], "range": [0.8, 0.7, 0.6], "range_without_RPBE": [0.3, 0.3, 0.3]}}, "backward": {"rev-vdW-DF2_zero_point_change_to_the_top_eV": 0.02, "rev-vdW-DF2_prefactor_over_the_top_at_300_°C_per_s": "4.4e+12", "log10_rate_constant_per_s": {"rev-vdW-DF2": [8.7, 9.4, 9.9], "r²SCAN+rVV10": [8.1, 8.9, 9.5], "optB88-vdW": [8.9, 9.6, 10.0], "RPBE": [8.1, 8.9, 9.5], "range": [0.8, 0.7, 0.5], "range_without_RPBE": [0.8, 0.7, 0.5]}}}, "in_rev-vdW-DF2": {"apart": {"SiH2Cl*": "Si to 1 Mo and 2 Si; H to 1 Mo", "H*": "H to 1 Mo", "SiHCl*": "Si to 2 Mo and 2 Si; H to 1 Mo"}, "along_the_path": {"before": {"eV_against_the_top_on_the_structures_mesh": -0.25, "parting_Si1–H2_Å": 1.7, "bonded": "Si to 1 Mo and 2 Si; H to 1 Mo"}, "top": {"eV_against_the_top_on_the_structures_mesh": 0.0, "parting_Si1–H2_Å": 2.83, "bonded": "Si to 2 Mo and 2 Si; H to 1 Mo"}, "after": {"eV_against_the_top_on_the_structures_mesh": -0.1, "parting_Si1–H2_Å": 3.71, "bonded": "Si to 1 Mo and 2 Si; H to 1 Mo"}}, "at_the_top": {"bonds_to_the_slab_Å": {"Si1–Si(s)": [2.38, 2.48], "Si1–Mo(s)": [2.7, 3.03], "H2–Mo(s)": [1.75]}, "own_bonds_Å": {"Si1–H3": 1.5, "Si1–Cl4": 2.18}, "bader_charge_e": -0.56, "bader_charges_e": {"Si1": 1.07, "H2": -0.31, "H3": -0.6, "Cl4": -0.72}, "work_function_eV": {"clean": 4.45, "with_it": 4.94}, "d_band_centre_of_the_bonded_atoms_when_clean_eV": -0.11, "largest_move_of_a_slab_atom_Å": 0.24, "wavenumbers_cm-1": "10i 44 89 151 306 345 364 391 474 719 1688 2099", "structure_Å": "Si1 0.00 0.00 1.80; H2 -0.39 -2.80 1.68; H3 0.92 -0.42 2.91; Cl4 -1.84 0.26 2.94; Si(s) 1.48 -0.53 -0.11; Si(s) -1.31 -0.02 -0.18; Mo(s) -0.32 -2.39 -0.02; Mo(s) 0.50 1.90 -0.04"}}, "run_times": ["a search for a fragment's poses with the learned potential PET-MAD (88 atoms): 123 s on 16 vCPUs (Intel Xeon).", "a search for a step's saddles with the learned potential PET-MAD (88 atoms): 1,646 s on 16 vCPUs (Intel Xeon).", "rev-vdW-DF2 search for a saddle and its ends in our DFT code, with the learned potential PET-MAD choosing the steps, 2 runs (88 atoms): 347 to 1,959 s each on 16 vCPUs (AMD EPYC, Intel Xeon).", "rev-vdW-DF2 relaxation of a slab in our DFT code (84 atoms): 23 s on 16 vCPUs (AMD EPYC).", "rev-vdW-DF2 single point on a slab in our DFT code, with a search for lower electronic states, 3 runs (84 to 88 atoms): 35 to 324 s each on 16 vCPUs (AMD EPYC, Intel Xeon).", "r²SCAN+rVV10 single point on a slab in our DFT code, with a search for lower electronic states, 2 runs (84 to 88 atoms): 237 to 251 s each on 16 vCPUs (Intel Xeon).", "optB88-vdW single point on a slab in our DFT code, with a search for lower electronic states, 2 runs (84 to 88 atoms): 63 to 91 s each on 16 vCPUs (Intel Xeon).", "RPBE single point on a slab in our DFT code, with a search for lower electronic states, 2 runs (84 to 88 atoms): 26 to 101 s each on 16 vCPUs (AMD EPYC, Intel Xeon).", "searches for saddles and their ends with a learned potential, and not DFT (88 atoms): 17 s on one shared H100.", "rev-vdW-DF2 force constants of an adsorbate by finite differences in our DFT code (88 atoms): 345 s on 16 vCPUs (Intel Xeon)."]}